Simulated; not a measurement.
{"formula": "K2ZnCl4", "space_group": "Pna2_1", "property": "infrared spectrum", "method": {"name": "r²SCAN+rVV10, from the harmonic vibrations at Γ and the Born charges, with the response to a field in r²SCAN", "program": "dft", "known_error": "In our tests of r²SCAN on 200 measured infrared and Raman lines of 41 crystals, half of the frequencies were within 1.6% and nine in ten within 7%, soft ones worst, but no intensity was compared with a measurement."}, "notes": ["By symmetry, the optical modes are 21A2, seen in Raman spectra alone; and 20A1 + 20B1 + 20B2, seen in both Raman and infrared spectra.", "Only a few kinds of bond are examined in naming a mode's motion, so it may also stretch others.", "The lines are at their harmonic, transverse frequencies, and a negative one is imaginary. Stability away from Γ wasn't calculated. Intensities are areas, averaged over directions and for a mole of the formula as it's written. A relative one has the largest as 100, and is null where symmetry forbids the line. Brackets give the direction of the field that is absorbed. Only the main shares of the kinetic energy are given.", "The remaining notes are on the crystal's structure and ground state.", "The gap of a halide in r²SCAN+rVV10 is typically 25 to 35% too narrow, by our tests."], "caution": "Some of these results are doubtful; see the notes after them.", "structure": {"cell": {"a": 8.83, "b": 12.405, "c": 7.012}, "sites": [["K", "4a", 0.0192, 0.1787, 0], ["K", "4a", 0.1156, 0.4304, 0.4989], ["Zn", "4a", 0.2162, 0.0746, 0.4978], ["Cl", "4a", 0.0362, 0.9205, 0.9932], ["Cl", "4a", 0.1766, 0.6534, 0.7417], ["Cl", "4a", 0.1861, 0.4051, 0.9982], ["Cl", "4a", 0.1785, 0.6542, 0.2541]], "relaxed_in": "r²SCAN+rVV10", "starting_structure": "a calculated one from the Materials Project"}, "values": {"infrared_active_lines": 60, "strongest_line_cm-1": null, "as_calculated_for_the_unstable_structure": {"strongest_line_cm-1": 293, "its_intensity_km_per_mol": 117, "total_intensity_km_per_mol": 764, "highest_polar_longitudinal_frequency_cm-1": 342, "lines": [{"frequency_cm-1": -35, "symmetry": "A2", "relative_intensity": null, "raman_active": true, "kinetic_energy": "Cl 79%, K 19%", "motion": "turns ZnCl₄ groups"}, {"frequency_cm-1": -32, "symmetry": "B2 (∥ b)", "relative_intensity": 0, "raman_active": true, "kinetic_energy": "Cl 93%", "motion": "turns ZnCl₄ groups"}, {"frequency_cm-1": -8, "symmetry": "B1 (∥ a)", "relative_intensity": 0, "raman_active": true, "kinetic_energy": "Cl 73%, K 27%", "motion": "turns ZnCl₄ groups"}, {"frequency_cm-1": 8, "symmetry": "A1 (∥ c)", "relative_intensity": 37, "raman_active": true, "kinetic_energy": "Cl 78%, K 22%", "motion": "turns ZnCl₄ groups"}, {"frequency_cm-1": 19, "symmetry": "B2 (∥ b)", "relative_intensity": 0, "raman_active": true, "kinetic_energy": "Cl 61%, K 39%", "motion": "turns ZnCl₄ groups"}, {"frequency_cm-1": 25, "symmetry": "A2", "relative_intensity": null, "raman_active": true, "kinetic_energy": "K 44%, Cl 44%"}, {"frequency_cm-1": 28, "symmetry": "A1 (∥ c)", "relative_intensity": 13, "raman_active": true, "kinetic_energy": "Cl 78%, K 21%", "motion": "turns ZnCl₄ groups"}, {"frequency_cm-1": 32, "symmetry": "B2 (∥ b)", "relative_intensity": 0, "raman_active": true, "kinetic_energy": "Cl 51%, Zn 26%, K 23%", "motion": "shifts ZnCl₄ groups"}, {"frequency_cm-1": 37, "symmetry": "B1 (∥ a)", "relative_intensity": 0, "raman_active": true, "kinetic_energy": "Cl 41%, K 35%, Zn 24%"}, {"frequency_cm-1": 43, "symmetry": "A1 (∥ c)", "relative_intensity": 0, "raman_active": true, "kinetic_energy": "Cl 73%, K 16%", "motion": "turns ZnCl₄ groups"}, {"frequency_cm-1": 50, "symmetry": "B1 (∥ a)", "relative_intensity": 2, "raman_active": true, "kinetic_energy": "K 65%, Cl 32%"}, {"frequency_cm-1": 55, "symmetry": "A2", "relative_intensity": null, "raman_active": true, "kinetic_energy": "K 43%, Cl 43%"}, {"frequency_cm-1": 56, "symmetry": "B2 (∥ b)", "relative_intensity": 0, "raman_active": true, "kinetic_energy": "Cl 57%, Zn 38%", "motion": "shifts ZnCl₄ groups"}, {"frequency_cm-1": 57, "symmetry": "A2", "relative_intensity": null, "raman_active": true, "kinetic_energy": "Cl 47%, K 41%"}, {"frequency_cm-1": 58, "symmetry": "A1 (∥ c)", "relative_intensity": 0, "raman_active": true, "kinetic_energy": "Cl 48%, Zn 38%", "motion": "shifts ZnCl₄ groups"}, {"frequency_cm-1": 62, "symmetry": "B1 (∥ a)", "relative_intensity": 0, "raman_active": true, "kinetic_energy": "Cl 79%"}, {"frequency_cm-1": 63, "symmetry": "A2", "relative_intensity": null, "raman_active": true, "kinetic_energy": "Cl 46%, Zn 39%, K 15%", "motion": "shifts ZnCl₄ groups"}, {"frequency_cm-1": 64, "symmetry": "A1 (∥ c)", "relative_intensity": 2, "raman_active": true, "kinetic_energy": "K 79%, Cl 17%"}, {"frequency_cm-1": 66, "symmetry": "A1 (∥ c)", "relative_intensity": 4, "raman_active": true, "kinetic_energy": "K 70%, Cl 25%"}, {"frequency_cm-1": 67, "symmetry": "B2 (∥ b)", "relative_intensity": 15, "raman_active": true, "kinetic_energy": "K 69%, Cl 26%"}, {"frequency_cm-1": 68, "symmetry": "A2", "relative_intensity": null, "raman_active": true, "kinetic_energy": "Cl 67%, K 31%"}, {"frequency_cm-1": 74, "symmetry": "A2", "relative_intensity": null, "raman_active": true, "kinetic_energy": "K 59%, Zn 22%, Cl 18%"}, {"frequency_cm-1": 75, "symmetry": "B2 (∥ b)", "relative_intensity": 0, "raman_active": true, "kinetic_energy": "K 83%, Cl 16%"}, {"frequency_cm-1": 76, "symmetry": "B1 (∥ a)", "relative_intensity": 1, "raman_active": true, "kinetic_energy": "Cl 75%"}, {"frequency_cm-1": 78, "symmetry": "B1 (∥ a)", "relative_intensity": 0, "raman_active": true, "kinetic_energy": "K 61%, Cl 33%"}, {"frequency_cm-1": 79, "symmetry": "A1 (∥ c)", "relative_intensity": 0, "raman_active": true, "kinetic_energy": "Cl 46%, K 28%, Zn 25%"}, {"frequency_cm-1": 80, "symmetry": "A2", "relative_intensity": null, "raman_active": true, "kinetic_energy": "Cl 48%, K 48%"}, {"frequency_cm-1": 80, "symmetry": "B1 (∥ a)", "relative_intensity": 0, "raman_active": true, "kinetic_energy": "Zn 38%, K 32%, Cl 30%"}, {"frequency_cm-1": 83, "symmetry": "A2", "relative_intensity": null, "raman_active": true, "kinetic_energy": "Cl 65%, K 23%", "motion": "turns ZnCl₄ groups"}, {"frequency_cm-1": 86, "symmetry": "B2 (∥ b)", "relative_intensity": 0, "raman_active": true, "kinetic_energy": "K 56%, Cl 44%"}, {"frequency_cm-1": 87, "symmetry": "B1 (∥ a)", "relative_intensity": 0, "raman_active": true, "kinetic_energy": "Cl 56%, K 43%"}, {"frequency_cm-1": 88, "symmetry": "A1 (∥ c)", "relative_intensity": 29, "raman_active": true, "kinetic_energy": "Cl 53%, K 45%"}, {"frequency_cm-1": 89, "symmetry": "B2 (∥ b)", "relative_intensity": 7, "raman_active": true, "kinetic_energy": "Cl 71%, K 21%", "motion": "turns ZnCl₄ groups"}, {"frequency_cm-1": 93, "symmetry": "A1 (∥ c)", "relative_intensity": 0, "raman_active": true, "kinetic_energy": "Cl 55%, K 42%"}, {"frequency_cm-1": 104, "symmetry": "A2", "relative_intensity": null, "raman_active": true, "kinetic_energy": "Cl 82%", "motion": "bends ZnCl₄ groups"}, {"frequency_cm-1": 104, "symmetry": "A1 (∥ c)", "relative_intensity": 20, "raman_active": true, "kinetic_energy": "Cl 93%", "motion": "bends ZnCl₄ groups"}, {"frequency_cm-1": 106, "symmetry": "B1 (∥ a)", "relative_intensity": 2, "raman_active": true, "kinetic_energy": "K 57%, Cl 36%"}, {"frequency_cm-1": 108, "symmetry": "A2", "relative_intensity": null, "raman_active": true, "kinetic_energy": "Cl 59%, K 37%", "motion": "bends ZnCl₄ groups"}, {"frequency_cm-1": 110, "symmetry": "B1 (∥ a)", "relative_intensity": 0, "raman_active": true, "kinetic_energy": "Cl 92%", "motion": "bends ZnCl₄ groups"}, {"frequency_cm-1": 112, "symmetry": "A1 (∥ c)", "relative_intensity": 0, "raman_active": true, "kinetic_energy": "K 80%"}, {"frequency_cm-1": 112, "symmetry": "B1 (∥ a)", "relative_intensity": 6, "raman_active": true, "kinetic_energy": "K 53%, Cl 37%"}, {"frequency_cm-1": 115, "symmetry": "B2 (∥ b)", "relative_intensity": 1, "raman_active": true, "kinetic_energy": "K 41%, Cl 37%, Zn 21%", "motion": "bends ZnCl₄ groups"}, {"frequency_cm-1": 117, "symmetry": "B2 (∥ b)", "relative_intensity": 0, "raman_active": true, "kinetic_energy": "Cl 89%", "motion": "bends ZnCl₄ groups"}, {"frequency_cm-1": 120, "symmetry": "A2", "relative_intensity": null, "raman_active": true, "kinetic_energy": "Cl 64%, Zn 32%", "motion": "bends ZnCl₄ groups"}, {"frequency_cm-1": 120, "symmetry": "B2 (∥ b)", "relative_intensity": 77, "raman_active": true, "kinetic_energy": "K 54%, Cl 43%"}, {"frequency_cm-1": 123, "symmetry": "A1 (∥ c)", "relative_intensity": 6, "raman_active": true, "kinetic_energy": "Cl 54%, Zn 36%", "motion": "bends ZnCl₄ groups"}, {"frequency_cm-1": 125, "symmetry": "A2", "relative_intensity": null, "raman_active": true, "kinetic_energy": "Cl 69%, K 21%", "motion": "bends ZnCl₄ groups"}, {"frequency_cm-1": 126, "symmetry": "A1 (∥ c)", "relative_intensity": 0, "raman_active": true, "kinetic_energy": "Cl 50%, K 35%, Zn 16%"}, {"frequency_cm-1": 128, "symmetry": "B2 (∥ b)", "relative_intensity": 1, "raman_active": true, "kinetic_energy": "Cl 73%, Zn 25%", "motion": "bends ZnCl₄ groups"}, {"frequency_cm-1": 129, "symmetry": "A2", "relative_intensity": null, "raman_active": true, "kinetic_energy": "K 58%, Cl 33%"}, {"frequency_cm-1": 129, "symmetry": "B2 (∥ b)", "relative_intensity": 5, "raman_active": true, "kinetic_energy": "Cl 50%, Zn 32%, K 18%", "motion": "bends ZnCl₄ groups"}, {"frequency_cm-1": 131, "symmetry": "B1 (∥ a)", "relative_intensity": 0, "raman_active": true, "kinetic_energy": "Cl 56%, Zn 26%, K 19%", "motion": "bends ZnCl₄ groups"}, {"frequency_cm-1": 133, "symmetry": "B2 (∥ b)", "relative_intensity": 0, "raman_active": true, "kinetic_energy": "K 61%, Cl 38%"}, {"frequency_cm-1": 134, "symmetry": "B1 (∥ a)", "relative_intensity": 2, "raman_active": true, "kinetic_energy": "Cl 78%, K 18%", "motion": "bends ZnCl₄ groups"}, {"frequency_cm-1": 136, "symmetry": "B1 (∥ a)", "relative_intensity": 61, "raman_active": true, "kinetic_energy": "K 69%, Cl 17%"}, {"frequency_cm-1": 137, "symmetry": "A2", "relative_intensity": null, "raman_active": true, "kinetic_energy": "K 76%, Cl 23%"}, {"frequency_cm-1": 140, "symmetry": "A1 (∥ c)", "relative_intensity": 0, "raman_active": true, "kinetic_energy": "K 48%, Cl 43%"}, {"frequency_cm-1": 142, "symmetry": "B2 (∥ b)", "relative_intensity": 4, "raman_active": true, "kinetic_energy": "Cl 61%, K 35%", "motion": "bends ZnCl₄ groups"}, {"frequency_cm-1": 149, "symmetry": "B1 (∥ a)", "relative_intensity": 27, "raman_active": true, "kinetic_energy": "Cl 54%, K 35%", "motion": "bends ZnCl₄ groups"}, {"frequency_cm-1": 151, "symmetry": "A1 (∥ c)", "relative_intensity": 0, "raman_active": true, "kinetic_energy": "Cl 54%, K 44%"}, {"frequency_cm-1": 157, "symmetry": "A2", "relative_intensity": null, "raman_active": true, "kinetic_energy": "Cl 52%, K 40%", "motion": "bends ZnCl₄ groups"}, {"frequency_cm-1": 158, "symmetry": "A1 (∥ c)", "relative_intensity": 0, "raman_active": true, "kinetic_energy": "Cl 69%, Zn 20%", "motion": "bends ZnCl₄ groups"}, {"frequency_cm-1": 162, "symmetry": "A2", "relative_intensity": null, "raman_active": true, "kinetic_energy": "Cl 59%, K 25%, Zn 16%", "motion": "bends ZnCl₄ groups"}, {"frequency_cm-1": 163, "symmetry": "B1 (∥ a)", "relative_intensity": 30, "raman_active": true, "kinetic_energy": "Cl 60%, K 31%", "motion": "bends ZnCl₄ groups"}, {"frequency_cm-1": 165, "symmetry": "B2 (∥ b)", "relative_intensity": 0, "raman_active": true, "kinetic_energy": "K 50%, Cl 39%"}, {"frequency_cm-1": 281, "symmetry": "A1 (∥ c)", "relative_intensity": 0, "raman_active": true, "kinetic_energy": "Cl 71%, Zn 28%", "motion": "stretches Zn–Cl antisymmetrically"}, {"frequency_cm-1": 288, "symmetry": "A2", "relative_intensity": null, "raman_active": true, "kinetic_energy": "Cl 73%, Zn 27%", "motion": "stretches Zn–Cl antisymmetrically"}, {"frequency_cm-1": 288, "symmetry": "B2 (∥ b)", "relative_intensity": 75, "raman_active": true, "kinetic_energy": "Cl 75%, Zn 25%", "motion": "stretches Zn–Cl antisymmetrically"}, {"frequency_cm-1": 292, "symmetry": "B2 (∥ b)", "relative_intensity": 0, "raman_active": true, "kinetic_energy": "Cl 68%, Zn 32%", "motion": "stretches Zn–Cl antisymmetrically"}, {"frequency_cm-1": 292, "symmetry": "A2", "relative_intensity": null, "raman_active": true, "kinetic_energy": "Cl 68%, Zn 32%", "motion": "stretches Zn–Cl antisymmetrically"}, {"frequency_cm-1": 292, "symmetry": "B1 (∥ a)", "relative_intensity": 0, "raman_active": true, "kinetic_energy": "Cl 67%, Zn 32%", "motion": "stretches Zn–Cl antisymmetrically"}, {"frequency_cm-1": 293, "symmetry": "A1 (∥ c)", "relative_intensity": 100, "raman_active": true, "kinetic_energy": "Cl 68%, Zn 32%", "motion": "stretches Zn–Cl antisymmetrically"}, {"frequency_cm-1": 298, "symmetry": "B1 (∥ a)", "relative_intensity": 0, "raman_active": true, "kinetic_energy": "Cl 91%", "motion": "stretches Zn–Cl"}, {"frequency_cm-1": 304, "symmetry": "A1 (∥ c)", "relative_intensity": 0, "raman_active": true, "kinetic_energy": "Cl 93%", "motion": "stretches Zn–Cl"}, {"frequency_cm-1": 304, "symmetry": "A2", "relative_intensity": null, "raman_active": true, "kinetic_energy": "Cl 93%", "motion": "stretches Zn–Cl"}, {"frequency_cm-1": 308, "symmetry": "B2 (∥ b)", "relative_intensity": 11, "raman_active": true, "kinetic_energy": "Cl 95%", "motion": "stretches Zn–Cl"}, {"frequency_cm-1": 312, "symmetry": "B1 (∥ a)", "relative_intensity": 51, "raman_active": true, "kinetic_energy": "Cl 73%, Zn 27%", "motion": "stretches Zn–Cl antisymmetrically"}, {"frequency_cm-1": 322, "symmetry": "B1 (∥ a)", "relative_intensity": 56, "raman_active": true, "kinetic_energy": "Cl 70%, Zn 29%", "motion": "stretches Zn–Cl antisymmetrically"}, {"frequency_cm-1": 324, "symmetry": "A1 (∥ c)", "relative_intensity": 0, "raman_active": true, "kinetic_energy": "Cl 70%, Zn 30%", "motion": "stretches Zn–Cl antisymmetrically"}, {"frequency_cm-1": 325, "symmetry": "B2 (∥ b)", "relative_intensity": 3, "raman_active": true, "kinetic_energy": "Cl 65%, Zn 34%", "motion": "stretches Zn–Cl antisymmetrically"}, {"frequency_cm-1": 327, "symmetry": "A2", "relative_intensity": null, "raman_active": true, "kinetic_energy": "Cl 67%, Zn 32%", "motion": "stretches Zn–Cl antisymmetrically"}]}}, "ground_state": {"method": "r²SCAN+rVV10", "program": "dft", "energy_above_hull_meV_per_atom": 8, "magnetic_order": "none"}, "notes_on_the_results": {"notes": ["No line or strength counts as a value, since the structure is unstable.", "The Born charges, as means over directions and each element's atoms, are 1.21 for K, 1.79 for Zn and −1.05 for Cl. A line's dipole needn't follow from the mean Born charges, since their principal values run from −1.54 to −0.77 for Cl.", "An imaginary frequency means that in r²SCAN+rVV10 the crystal would distort along that vibration. Moving the atoms along the vibration at 35i cm⁻¹ would lower the space group to P2_1.", "The remaining notes are on the crystal's structure and ground state.", "The crystal's structure is within 0.1 Å of space group Pnma.", "The crystal lies 8 meV per atom above another structure of this formula, in space group Pna2_1."]}, "run_times": {"this_property": ["r²SCAN+rVV10 finite-difference Γ-point phonons with their ground state (28 atoms, 18 k-points): 4.5 min on 16 vCPUs (Intel Xeon).", "r²SCAN DFPT permittivity and Born charges with their ground state (28 atoms, 18 k-points, further k-points of its own for the field's response): 54 s on 16 vCPUs (Intel Xeon).", "Together these used 87 vCPU-minutes."]}}